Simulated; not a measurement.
{"formula": "CoPt5As", "space_group": "P4/mmm", "property": "electric field gradients and quadrupole couplings", "method": {"name": "r²SCAN", "program": "dft", "known_error": "In our tests on 74 crystals, none a known magnet or with a U, 83 quadrupole couplings lay typically 10% from the measured ones, but small ones can be far off, and in four salts with nearly degenerate d orbitals Fe's Mössbauer splittings were mostly 1.6 to 3 times too large."}, "notes": ["The gradients are for atoms at rest. Vzz is the tensor's principal value of largest size. A coupling is the size of eQVzz/h, for the isotope's tabulated quadrupole moment Q (Stone, IAEA, INDC(NDS)-0833, 2021). A site's number counts its element's sites in the structure's order.", "Spin–orbit coupling is left out, which can move the gradients at and beside Pt. In our tests it moved some heavy elements' by next to nothing, and Bi's in Bi₂Se₃ by over half.", "The remaining notes are on the crystal's structure and ground state.", "r²SCAN puts the magnetic metals Cr, Fe and Co too low in energy beside many of their compounds, so one that has been made can seem unstable, most of all where that element is among its competing phases.", "r²SCAN can give a metal moments that are too large, or that the real one lacks, and can choose the wrong order."], "caution": "Some of these results are doubtful; see the notes after them.", "values": {"sites": {"Co": {"Vzz_1e21_V_per_m2": 0.87, "asymmetry": 0.07, "isotope": "59Co", "quadrupole_coupling_size_MHz": 8.79, "highest_NQR_line_MHz": 1.88}, "Pt1": {"Vzz_1e21_V_per_m2": null}, "Pt2": {"Vzz_1e21_V_per_m2": null}, "As": {"Vzz_1e21_V_per_m2": 2.98, "asymmetry": 0.03, "Vzz_axis": "along c", "isotope": "75As", "quadrupole_coupling_size_MHz": 22.4, "highest_NQR_line_MHz": 11.2}}}, "structure": {"cell": {"a": 3.91, "c": 7.125}, "sites": [["Co", "1a", 0, 0, 0], ["Pt", "1c", 0.5, 0.5, 0], ["Pt", "4i", 0, 0.5, 0.2743], ["As", "1d", 0.5, 0.5, 0.5]], "relaxed_in": "r²SCAN", "starting_structure": "a calculated one from the Alexandria database"}, "ground_state": {"method": "r²SCAN", "program": "dft", "energy_above_hull_meV_per_atom": 15, "magnetic_order": "antiferromagnetic"}, "notes_on_the_results": {"notes": ["In 10²¹ V/m², Vzz comes out as −5.95 (asymmetry 0.09) at Pt1 and +7.48 (asymmetry 0.45) at Pt2. That isn't given as a value, since it's what is left of large parts that cancel, on which our codes have disagreed.", "By Löwdin's projections, As's p orbital along the axis of Vzz holds 1.15 electrons, and the two across it 1.20 each on average. These counts move charge from anions to cations, so they compare only between sites with like neighbours, and to about 0.03 electron. In our tests an imbalance of under 0.2 electron followed the gradient poorly.", "At Co, a coarser mesh of k-points may change the gradient by up to a quarter, or by 0.04 × 10²¹ V/m² where it is small.", "The gradients are those of the magnetic state, whose order, uneven filling of the orbitals or slight distortion can give a site a gradient or an asymmetry that the structure's symmetry forbids. Where it makes a site's atoms differ, the largest is given. Vzz runs from +2.72 to +2.98 at As and from +7.25 to +7.48 at Pt2. An NQR line leaves out the hyperfine field of that order, which would split it."]}, "run_times": {"this_property": ["r²SCAN single point with electric field gradients, 2 runs (28 atoms, spin-polarised): 1.8 min (128 k-points) and 2.2 min (224 k-points) on 16 vCPUs (AMD EPYC).", "r²SCAN single point (28 atoms, 200 k-points, spin-polarised): 2.2 min on 16 vCPUs (AMD EPYC).", "Together these used 99 vCPU-minutes."]}}